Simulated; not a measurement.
{"formula": "MgZnO2", "space_group": "P3m1", "property": "Seebeck coefficient against doping and temperature", "of": {"carriers": "holes"}, "method": {"name": "Boltzmann equation at a constant relaxation time, on HSE06's bands with spin–orbit coupling, as our own script fitted them to its levels and r²SCAN's", "program": "The DFT code and BoltzTraP2 26.3.1", "known_error": "In our only tests with gaps over 1 eV in r²SCAN, on three oxides and TiCoSb, whose gaps reach 2.2 eV, it fell short of all 14 measured coefficients, typically by a third."}, "notes": ["BoltzTraP2 interpolated the bands from 148 k-points that symmetry leaves distinct, and misses further points near the edges by about 1 meV.", "Each mass is that of one parabolic band with as many holes and the same conductivity or Seebeck coefficient.", "The values without an axis are for grains of all orientations side by side.", "While one sign of carrier conducts, the coefficient depends on how the relaxation time changes with energy, and not on its length. The second set of values has scattering in proportion to the density of states, which in doped crystals missed measurements by more, nearly always falling short, and sometimes had the wrong sign.", "Doping only moves the Fermi level in the static crystal's bands, which is crude at 10²¹ per cm³. Phonon drag and polarons are left out, and whether the crystal can be so doped or so heated isn't calculated.", "The remaining notes are on the crystal's structure and ground state.", "The gap of an oxide of Zn, Cd, In or tetravalent Sn in r²SCAN is often half the real one."], "caution": "Some of these results are doubtful; see the notes after them.", "values": {"net_doping_per_cm3": [1e+18, 1e+19, 1e+20, 1e+21], "seebeck_coefficient_microvolt_per_K": {"300 K": [708, 510, 316, 145], "600 K": [817, 619, 422, 233], "900 K": [874, 676, 478, 284]}, "seebeck_coefficient_with_scattering_by_density_of_states_microvolt_per_K": {"300 K": [616, 419, 236, 90], "600 K": [741, 543, 348, 171], "900 K": [808, 610, 413, 225]}, "seebeck_coefficient_by_axis_microvolt_per_K": {"a": {"300 K": [704, 506, 311, 139], "600 K": [815, 617, 420, 233], "900 K": [879, 681, 483, 290]}, "c": {"300 K": [715, 517, 322, 152], "600 K": [820, 622, 424, 234], "900 K": [869, 671, 473, 277]}}, "conductivity_over_relaxation_time_1e18_per_ohm_m_s": {"300 K": [0.0083, 0.083, 0.83, 8.3], "600 K": [0.0084, 0.084, 0.84, 8.4], "900 K": [0.0084, 0.084, 0.84, 8.4]}, "conductivity_over_relaxation_time_by_axis_1e18_per_ohm_m_s": {"a": {"300 K": [0.0072, 0.072, 0.72, 7.0], "600 K": [0.007, 0.07, 0.7, 7.0], "900 K": [0.0071, 0.071, 0.71, 7.1]}, "c": {"300 K": [0.01, 0.1, 1.0, 11], "600 K": [0.011, 0.11, 1.1, 11], "900 K": [0.011, 0.11, 1.1, 11]}}, "fermi_level_below_the_valence_band_top_eV": {"300 K": [-0.14, -0.08, -0.01, 0.07], "600 K": [-0.34, -0.22, -0.1, 0.03], "900 K": [-0.57, -0.39, -0.21, -0.02]}, "conductivity_mass_in_electron_masses": {"300 K": [3.4, 3.4, 3.4, 3.4], "600 K": [3.4, 3.4, 3.4, 3.4], "900 K": [3.4, 3.4, 3.4, 3.3]}, "seebeck_mass_in_electron_masses": {"300 K": [5.3, 5.3, 5.4, 5.8], "600 K": [6.1, 6.1, 6.2, 6.4], "900 K": [6.4, 6.4, 6.4, 6.4]}, "highest_power_factor_over_relaxation_time_1e10_W_per_m_K2_s": {"300 K": 17, "600 K": 46, "900 K": 68}, "doping_at_that_power_factor_per_cm3": {"300 K": 1e+21, "600 K": 1e+21, "900 K": 1e+21}, "seebeck_coefficient_at_that_power_factor_microvolt_per_K": {"300 K": 145, "600 K": 233, "900 K": 284}, "gap_of_these_bands_eV": 3.58}, "structure": {"cell": {"a": 3.092, "c": 5.162}, "sites": [["Mg", "1a", 0, 0, 0], ["Zn", "1b", "1/3", "2/3", 0.4734], ["O", "1b", "1/3", "2/3", 0.834], ["O", "1c", "2/3", "1/3", 0.2823]], "relaxed_in": "r²SCAN", "starting_structure": "a calculated one from the Alexandria database"}, "ground_state": {"method": "r²SCAN", "program": "dft", "energy_above_hull_meV_per_atom": 89, "magnetic_order": "none"}, "notes_on_the_results": {"notes": ["The bands are r²SCAN's, corrected by a fit to HSE06's own levels at 72 k-points. Near the edges the fit misses a point that is left out of it by about 1 meV, on average.", "The bands have a gap of 3.58 eV, against a gap of 2.48 eV in r²SCAN with spin–orbit coupling.", "Within 0.3 eV of their top, the valence bands have maxima at Γ (one valley), at Γ (one valley, 0.02 eV lower), at a point near k = (0.02, 0.02, 0) (one valley, in one spin–orbit branch, 0.15 eV lower) and at Γ (one valley, in one spin–orbit branch, 0.15 eV lower). Here k is in the reciprocal axes of the conventional cell. Valleys with a barrier of under 15 meV between them count as one. Where the coupling parts the spins, a valley that is named for a point may lie beside it.", "The highest power factor is sought among the dopings of 10¹⁷ to 10²¹ per cm³ that give the coefficient the carriers' own sign, and leave the Fermi level within 0.5 eV of the gap. At 300, 600 and 900 K it is still rising at one of those limits.", "The remaining notes are on the crystal's structure and ground state.", "Another structure of this formula, one from the Materials Project in space group R-3m, lies 39 meV per atom below the crystal."]}, "run_times": {"this_property": ["r²SCAN+SOC single point with band energies, 5 runs (4 atoms, 243 k-points): from 7 s (bands at 35 k-points) to 12 s (bands at 107 k-points) on 4 vCPUs (AMD EPYC), summing to 42 s.", "Gaussian-process model of a hybrid's correction to the bands, 3 runs: 1 to 3 s each on 4 vCPUs (AMD EPYC), summing to 5 s.", "HSE06+SOC single point with band energies, 2 runs (4 atoms, 144 k-points, light settings): 39 s (bands at 20 k-points) and 44 s (bands at 28 k-points) on 16 vCPUs (AMD EPYC).", "BoltzTraP2, band interpolation and Boltzmann transport (4 atoms, 12 bands, 148 irreducible k-points): 21 s on 4 vCPUs (AMD EPYC).", "BoltzTraP2, band interpolation and search for valleys (4 atoms, 12 bands, 148 irreducible k-points): 9 s on 4 vCPUs (AMD EPYC).", "Together these used 27 vCPU-minutes."]}}